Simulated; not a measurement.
{"formula": "C13H20N2O", "space_group": "P-1", "property": "electric field gradients and quadrupole couplings", "method": {"name": "r²SCAN+rVV10", "program": "dft", "known_error": "In our tests on 74 crystals, 83 quadrupole couplings of various elements lay typically 10% from the measured ones, and within 25% four times in five, though small ones can be far off."}, "notes": ["The gradients are for atoms at rest. Vzz is the tensor's principal value of largest size. A coupling is the size of eQVzz/h, for the isotope's tabulated quadrupole moment Q (Stone, IAEA, INDC(NDS)-0833, 2021). A site's number counts its element's sites in the structure's order.", "Our tests had no ²H, and no ¹⁴N in a molecule. Where water or a CH₃, NH₃ or NH₄ group turns, a measured coupling is an average, and can be far smaller.", "The remaining notes are on the crystal's structure and ground state.", "In a crystal of molecules, the gap in r²SCAN+rVV10 was typically 35 to 45% narrower than by G₀W₀ in our tests."], "caution": "Some of these results are doubtful; see the notes after them.", "values": {"sites": {"C1": {"Vzz_1e21_V_per_m2": 2.93, "asymmetry": 0.35}, "C2": {"Vzz_1e21_V_per_m2": -0.38, "asymmetry": 0.7}, "C3": {"Vzz_1e21_V_per_m2": 0.7, "asymmetry": 0.22}, "C4": {"Vzz_1e21_V_per_m2": 3.07, "asymmetry": 0.15}, "C5": {"Vzz_1e21_V_per_m2": 1.02, "asymmetry": 0.93}, "C6": {"Vzz_1e21_V_per_m2": 0.92, "asymmetry": 0.85}, "C7": {"Vzz_1e21_V_per_m2": 0.93, "asymmetry": 0.93}, "C8": {"Vzz_1e21_V_per_m2": 3.45, "asymmetry": 0.5}, "C9": {"Vzz_1e21_V_per_m2": -1.97, "asymmetry": 0.56}, "C10": {"Vzz_1e21_V_per_m2": 0.78, "asymmetry": 0.4}, "C11": {"Vzz_1e21_V_per_m2": 1.22, "asymmetry": 0.12}, "C12": {"Vzz_1e21_V_per_m2": 1.43, "asymmetry": 0.16}, "C13": {"Vzz_1e21_V_per_m2": -2.03, "asymmetry": 0.56}, "H1": {"Vzz_1e21_V_per_m2": 2.74, "asymmetry": 0.03, "isotope": "2H", "quadrupole_coupling_size_MHz": 0.19, "highest_NQR_line_MHz": 0.143}, "H2": {"Vzz_1e21_V_per_m2": 2.81, "asymmetry": 0.03, "isotope": "2H", "quadrupole_coupling_size_MHz": 0.194, "highest_NQR_line_MHz": 0.147}, "H3": {"Vzz_1e21_V_per_m2": 2.75, "asymmetry": 0.02, "isotope": "2H", "quadrupole_coupling_size_MHz": 0.19, "highest_NQR_line_MHz": 0.143}, "H4": {"Vzz_1e21_V_per_m2": 2.69, "asymmetry": 0.04, "isotope": "2H", "quadrupole_coupling_size_MHz": 0.186, "highest_NQR_line_MHz": 0.141}, "H5": {"Vzz_1e21_V_per_m2": 2.81, "asymmetry": 0.03, "isotope": "2H", "quadrupole_coupling_size_MHz": 0.194, "highest_NQR_line_MHz": 0.147}, "H6": {"Vzz_1e21_V_per_m2": 2.81, "asymmetry": 0.03, "isotope": "2H", "quadrupole_coupling_size_MHz": 0.194, "highest_NQR_line_MHz": 0.147}, "H7": {"Vzz_1e21_V_per_m2": 2.69, "asymmetry": 0.05, "isotope": "2H", "quadrupole_coupling_size_MHz": 0.186, "highest_NQR_line_MHz": 0.142}, "H8": {"Vzz_1e21_V_per_m2": 2.87, "asymmetry": 0.03, "isotope": "2H", "quadrupole_coupling_size_MHz": 0.199, "highest_NQR_line_MHz": 0.15}, "H9": {"Vzz_1e21_V_per_m2": 2.81, "asymmetry": 0.02, "isotope": "2H", "quadrupole_coupling_size_MHz": 0.194, "highest_NQR_line_MHz": 0.147}, "H10": {"Vzz_1e21_V_per_m2": 2.7, "asymmetry": 0.02, "isotope": "2H", "quadrupole_coupling_size_MHz": 0.187, "highest_NQR_line_MHz": 0.141}, "H11": {"Vzz_1e21_V_per_m2": 3.07, "asymmetry": 0.08, "isotope": "2H", "quadrupole_coupling_size_MHz": 0.212, "highest_NQR_line_MHz": 0.163}, "H12": {"Vzz_1e21_V_per_m2": 2.86, "asymmetry": 0.17, "isotope": "2H", "quadrupole_coupling_size_MHz": 0.198, "highest_NQR_line_MHz": 0.156}, "H13": {"Vzz_1e21_V_per_m2": 2.81, "asymmetry": 0.02, "isotope": "2H", "quadrupole_coupling_size_MHz": 0.194, "highest_NQR_line_MHz": 0.147}, "H14": {"Vzz_1e21_V_per_m2": 2.78, "asymmetry": 0.02, "isotope": "2H", "quadrupole_coupling_size_MHz": 0.192, "highest_NQR_line_MHz": 0.145}, "H15": {"Vzz_1e21_V_per_m2": 2.76, "asymmetry": 0.02, "isotope": "2H", "quadrupole_coupling_size_MHz": 0.191, "highest_NQR_line_MHz": 0.144}, "H16": {"Vzz_1e21_V_per_m2": 2.71, "asymmetry": 0.06, "isotope": "2H", "quadrupole_coupling_size_MHz": 0.187, "highest_NQR_line_MHz": 0.143}, "H17": {"Vzz_1e21_V_per_m2": 2.69, "asymmetry": 0.02, "isotope": "2H", "quadrupole_coupling_size_MHz": 0.186, "highest_NQR_line_MHz": 0.141}, "H18": {"Vzz_1e21_V_per_m2": 3.01, "asymmetry": 0.07, "isotope": "2H", "quadrupole_coupling_size_MHz": 0.208, "highest_NQR_line_MHz": 0.16}, "H19": {"Vzz_1e21_V_per_m2": 2.97, "asymmetry": 0.1, "isotope": "2H", "quadrupole_coupling_size_MHz": 0.205, "highest_NQR_line_MHz": 0.159}, "H20": {"Vzz_1e21_V_per_m2": 2.82, "asymmetry": 0.02, "isotope": "2H", "quadrupole_coupling_size_MHz": 0.195, "highest_NQR_line_MHz": 0.147}, "O": {"Vzz_1e21_V_per_m2": -14.7, "asymmetry": 0.38, "isotope": "17O", "quadrupole_coupling_size_MHz": 9.08, "highest_NQR_line_MHz": 2.65}, "N1": {"Vzz_1e21_V_per_m2": -8.38, "asymmetry": 0.12, "Vzz_axis": "at 85° to its shortest bond (to C)", "isotope": "14N", "quadrupole_coupling_size_MHz": 4.14, "highest_NQR_line_MHz": 3.23}, "N2": {"Vzz_1e21_V_per_m2": -4.39, "asymmetry": 0.49, "Vzz_axis": "at 90° to the line to its nearest atom, an H", "isotope": "14N", "quadrupole_coupling_size_MHz": 2.17, "highest_NQR_line_MHz": 1.9}}}, "structure": {"cell": {"a": 6.942, "b": 8.027, "c": 10.861, "alpha": 89.12, "beta": 87.48, "gamma": 67.04}, "sites": [["C", "2i", 0.096, 0.2055, 0.2237], ["C", "2i", 0.1454, 0.7056, 0.7964], ["C", "2i", 0.1772, 0.6053, 0.9201], ["C", "2i", 0.1994, 0.2007, 0.4363], ["C", "2i", 0.2024, 0.3397, 0.2365], ["C", "2i", 0.1994, 0.3736, 0.3754], ["C", "2i", 0.2043, 0.8081, 0.2443], ["C", "2i", 0.2061, 0.9217, 0.3525], ["C", "2i", 0.2297, 0.8514, 0.8047], ["C", "2i", 0.2637, 0.5712, 0.6937], ["C", "2i", 0.2653, 0.9331, 0.9078], ["C", "2i", 0.3328, 0.0709, 0.8671], ["C", "2i", 0.3373, 0.0689, 0.7401], ["H", "2i", 0.0769, 0.8745, 0.183], ["H", "2i", 0.0598, 0.4899, 0.4044], ["H", "2i", 0.081, 0.6926, 0.9946], ["H", "2i", 0.0857, 0.2262, 0.514], ["H", "2i", 0.1252, 0.4639, 0.1849], ["H", "2i", 0.137, 0.4872, 0.9151], ["H", "2i", 0.1672, 0.1151, 0.1456], ["H", "2i", 0.1956, 0.6838, 0.2798], ["H", "2i", 0.2147, 0.4575, 0.6941], ["H", "2i", 0.2409, 0.6332, 0.6024], ["H", "2i", 0.2436, 0.8974, 1.0019], ["H", "2i", 0.2648, 0.9062, 0.6132], ["H", "2i", 0.3412, 0.5585, 0.9439], ["H", "2i", 0.3529, 0.7728, 0.1916], ["H", "2i", 0.3347, 0.3999, 0.4019], ["H", "2i", 0.3535, 0.1162, 0.4694], ["H", "2i", 0.3634, 0.2763, 0.1995], ["H", "2i", 0.3757, 0.1585, 0.9245], ["H", "2i", 0.3833, 0.1483, 0.6731], ["H", "2i", 0.4312, 0.5168, 0.7094], ["O", "2i", 0.2689, 0.8473, 0.4526], ["N", "2i", 0.15, 0.1012, 0.3386], ["N", "2i", 0.2755, 0.9356, 0.7035]], "relaxed_in": "r²SCAN+rVV10", "starting_structure": "a measured one from the Crystallography Open Database"}, "ground_state": {"method": "r²SCAN+rVV10", "program": "dft", "energy_above_hull_meV_per_atom": 108, "magnetic_order": "none"}, "notes_on_the_results": {"notes": ["By Löwdin's projections, N1's p orbital along the axis of Vzz holds 1.57 electrons, and the two across it 1.17 each on average; N2's p orbital along the axis of Vzz holds 1.51 electrons, and the two across it 1.25 each on average. These counts move charge from anions to cations, so they compare only between sites with like neighbours, and to about 0.03 electron. In our tests such counts followed large changes of a gradient, but not always those of about 10%.", "Where the asymmetry is near 1, Vzz's sign and axis say little.", "The remaining notes are on the crystal's structure and ground state.", "Its volume ends 6% smaller than in the measured structure from which it began. The calculation leaves out thermal and zero-point expansion."]}, "run_times": {"this_property": ["r²SCAN+rVV10 single point with electric field gradients (72 atoms, 80 k-points): 33 s on 16 vCPUs (Intel Xeon).", "r²SCAN+rVV10 single point (72 atoms, 80 k-points): 40 s on 16 vCPUs (AMD EPYC).", "Together these used 19 vCPU-minutes."]}}